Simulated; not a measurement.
{"formula": "Ta3Zn3N", "space_group": "Fd-3m", "property": "orbital make-up of the electronic states", "method": {"name": "r²SCAN, with Löwdin's projections of the states", "program": "our DFT code", "known_error": "In our tests on 61 crystals, our DFT code and VASP agreed within 0.05 eV on a centre and 1 point on a share nine times in ten, but another choice of orbitals often changes a share by 10 to 60% of itself, and typically moves a centre by 0.1 eV, or by 0.3 for an early metal's d and 0.7 for a metal's p."}, "notes": ["Our DFT code projects the states on free atoms' orbitals, made orthogonal by Löwdin's method, and our own script averages over energy, so counts and shares are approximate.", "A shell's centre is the mean energy of the middle 80% of its filled states, over all its element's atoms, and its marks are the means around their 10% and 90% points. Its count includes its share of the bonds, so a formally empty shell has one too.", "What a shell has below the lowest energy that is counted, as in the 2s bands of N, O and F, is left out, so its count can be short.", "In our tests against measurement (in arXiv:1505.05245 and arXiv:2007.11150), r²SCAN put the d states of Zn and Cd 1.6 to 3.2 eV too high.", "Energies are from the Fermi level, and states are counted down to −12 eV, or −17 for Zn 3d. A shell may have gaps between its marks, so its centre is a mean and needn't be a level. Weight in a distant band can pull a mark far out, and the centre too.", "Densities of states are of both spins, and are converged to about 5%, except beside narrow peaks and in dips. Those at the Fermi level are averaged over about 0.1 eV, so beside a steep edge they take in its tail.", "The rest of the states lies in shells that aren't named, such as most elements' outer s, or in no orbital, as between the atoms. Most metals' empty p shells aren't projected on, so their neighbours' counts and shares take in part of that weight.", "These states are calculated without spin–orbit coupling, which would split Ta 5d."], "values": {"filled_shells": {"Ta 5d": {"electrons_per_atom": 4.1, "centre_eV": -2.73, "lower_mark_eV": -7.1, "upper_mark_eV": -0.5}, "Zn 3d": {"electrons_per_atom": 9.9, "centre_eV": -7.66, "lower_mark_eV": -8.3, "upper_mark_eV": -7.0}, "N 2p": {"electrons_per_atom": 4.1, "centre_eV": -6.62, "lower_mark_eV": -8.2, "upper_mark_eV": -4.5}}, "states_at_the_fermi_level_per_eV_per_atom": 0.52, "mean_states_per_eV_per_atom_in_ranges_from_the_fermi_level": {"−1.5 to 0 eV": 0.51, "−0.3 to 0 eV": 0.48, "0 to 0.3 eV": 0.36, "0 to 1.5 eV": 0.29}, "shares_at_the_fermi_level_percent": {"Ta 5d": 77, "N 2p": 5, "Zn 3d": 2, "the rest": 16}, "states_at_the_fermi_level_per_eV_per_atom_of_its_element": {"Ta 5d": 0.94, "Zn 3d": 0.023, "N 2p": 0.18}}, "structure": {"origin_choice": 2, "cell": {"a": 11.567}, "sites": [["Ta", "48f", 0.4428, 0.125, 0.125], ["Zn", "16c", 0, 0, 0], ["Zn", "32e", 0.2072, 0.2072, 0.2072], ["N", "16d", 0.5, 0.5, 0.5]], "relaxed_in": "r²SCAN", "starting_structure": "a calculated one from the Alexandria database"}, "ground_state": {"method": "r²SCAN", "program": "our DFT code", "energy_above_hull_meV_per_atom": 0, "magnetic_order": "none"}, "notes_on_the_results": {"notes": ["Within 1.5 eV of the Fermi level the density of states, per eV and atom and averaged over about 0.1 eV, is highest (0.88) at −1.10 eV. It stays above half of that from −1.33 to −0.68 eV. Within 1.5 eV of the Fermi level it is lowest (0.14) at +1.00 eV."]}, "run_times": {"this_property": ["Our DFT code, r²SCAN single point with density of states (28 atoms, 6×6×6 k-mesh, 10×10×10 k-mesh for the density of states): 38 s on 16 vCPUs (AMD EPYC)."]}}